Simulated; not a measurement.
{"formula": "Sc5Ga3", "space_group": "P6_3/mcm", "property": "relaxed structure and ground state", "method": {"name": "vdW-DF-cx", "program": "VASP 6.6.1", "in_general": "The crystal is relaxed with density functional theory in VASP, a plane-wave PAW code, using vdW-DF-cx, a nonlocal van der Waals functional, with spin. DFT starts from a learned potential's guess (PET-MAD or PET-OMat) where that lies near the starting structure, and from the starting structure too where the guess goes far. A few collinear magnetic orders are tried wherever a moment survives, and the relaxation keeps the starting symmetry unless such an order lowers it. All this is at 0 K, for perfectly ordered crystals, without zero-point energy, spin–orbit coupling or a Hubbard U. VASP gives the energies, forces and stresses, and our own optimiser moves the atoms and the cell, with the stress corrected for the finite cutoff."}, "structure": {"cell": {"a": 8.025, "c": 5.864}, "sites": [["Sc", "4d", "1/3", "2/3", 0], ["Sc", "6g", 0.2401, 0, 0.25], ["Ga", "6g", 0.6, 0, 0.25]], "relaxed_in": "vdW-DF-cx", "starting_structure": "a calculated one from the Materials Project", "before_relaxation": {"space_group": "P6_3/mcm", "cell": {"a": 8.092, "c": 5.948}, "sites": [["Sc", "4d", "1/3", "2/3", 0], ["Sc", "6g", 0.2447, 0, 0.25], ["Ga", "6g", 0.603, 0, 0.25]]}}, "values": {"volume_Å3_per_atom": 20.44, "density_g_per_cm3": 4.41, "formation_energy_eV_per_atom": -0.557, "band_gap_eV": 0.0, "magnetic_order": "none"}, "notes_on_the_results": {"notes": ["Relaxed Sc₅Ga₃: space group P6_3/mcm, 16 atoms in the primitive cell, 20.44 Å³ per atom, 4.41 g/cm³", "Neighbours: Sc1 has 6 Ga at 2.86 Å and 8 Sc (2 at 2.93 and 6 at 3.44 Å). Sc2 has 5 Ga (2 at 2.80, 1 at 2.89 and 2 at 3.20 Å) and 10 Sc (2 at 3.34, 4 at 3.44 and 4 at 3.51 Å). Ga has 9 Sc at 2.80 to 3.20 Å. The shortest Ga–Ga distance is 3.34 Å.", "Formation energy: −0.557 eV per atom, from hcp Sc (space group P6_3/mmc) and α-Ga (space group Cmce).", "Magnetism: no moments. No lower state came from starting with parallel or opposed spins.", "Band gap (vdW-DF-cx): none, so it is a metal. The density of states at the Fermi level, averaged over about 0.1 eV, is 1.27 per eV per atom."]}, "run_times": {"this_calculation": ["The learned potential PET-MAD, first guess at the structure, which DFT may not use (16 atoms): 12 s on 4 vCPUs (Intel Xeon).", "VASP, vdW-DF-cx single point, 10 runs (16 atoms): from 66 s (96 k-points, light settings) to 3.9 min (96 k-points, spin-polarised, light settings) on 32 vCPUs, summing to 26 min.", "The learned potential PET-OMat, finite-difference Hessian to precondition DFT's relaxation (16 atoms): 10 s on 4 vCPUs (AMD EPYC).", "VASP, vdW-DF-cx relaxation (16 atoms, 80 k-points, 5 steps): 5.3 min on 32 vCPUs (AMD EPYC).", "VASP, vdW-DF-cx single point with band energies (16 atoms, 175 k-points, bands at 64 k-points): 5.6 min on 32 vCPUs (Intel Xeon).", "Together these used 20 vCPU-hours."]}}